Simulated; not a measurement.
{"formula": "Hg4PaI5", "space_group": "I4/m", "property": "relaxed structure and formation energy", "method": {"name": "r²SCAN+rVV10", "program": "dft", "known_error": "On compounds of Pa to Cm in our tests, with or without rVV10, it missed over 50 measured formation enthalpies by 0.07 to 0.08 eV per atom and 147 volumes by 2.2% on average. Its competing phases and elements may have used any of our builds. Put on one zero, their energies agreed within 0.13 meV per atom in nine of ten, but about one magnetic run in fifty ended in another state."}, "notes": ["The values with spin–orbit coupling rest on a further run, with no atom moved. All the others leave it out. With Pa to Cm we haven't tested the coupling's effect on the formation energy against measurement, and it can differ much between functionals and between programs.", "The hull is built from a list of measured and predicted phases of these elements, in the same method. Most of those were relaxed by a learned potential and then loosely by DFT, which in a few left the potential's cell as it was.", "In our tests the cohesive energies of Th to Cm missed by up to 1 eV per atom.", "A label such as I1 counts that element's sites, in the structure's order.", "Our list of phases has no other structure of this formula, so none was compared.", "Few compounds of Pa have been made, so a missing competing phase is likelier than usual.", "Protactinium has no stable isotope, so this crystal is radioactive.", "Where empty 5f levels set the gap, that in r²SCAN+rVV10 can be far narrower than a hybrid functional's, and we haven't tested it against measurement.", "With spin–orbit coupling a gap in r²SCAN+rVV10 is usually too narrow, so it needn't be nearer the real one than the gap without."], "caution": "Some of these results are doubtful; see the notes after them.", "values": {"formation_energy_eV_per_atom": -0.489, "energy_above_hull_meV_per_atom": 131, "cohesive_energy_eV_per_atom": 2.2, "band_gap_eV": 0.62, "gap_is_direct": false, "least_direct_gap_eV": 0.66, "density_g_per_cm3": 6.92, "volume_Å3_per_atom": 40.03, "magnetic_order": "none", "formation_energy_with_spin_orbit_eV_per_atom": -0.465, "band_gap_with_spin_orbit_eV": 0.45, "least_direct_gap_with_spin_orbit_eV": 0.55, "dimensions_of_bonding": 1, "is_polar": false, "nearest_neighbours_Å": {"Pa–I": 2.89, "Hg–Hg": 3.08}, "neighbours": {"Hg": "1 Hg at 3.08 Å", "Pa": "6 I (4 at 2.89 and 2 at 3.03 Å) [PaI₆ octahedron]", "I1": "2 Pa at 3.03 Å (180° apart)", "I2": "1 Pa at 2.89 Å"}, "lowest_mixture_of_other_formulas": [{"formula": "PaI4", "space_group": "P2_1/c", "share_of_atoms": 0.5, "formation_energy_eV_per_atom": -1.122, "structure_is_by_analogy": true}, {"formula": "Hg", "share_of_atoms": 0.3}, {"formula": "HgI", "space_group": "I4/mmm", "share_of_atoms": 0.2, "formation_energy_eV_per_atom": -0.295, "structure_is_from": "the Materials Project"}], "energy_above_that_mixture_meV_per_atom": 131}, "structure": {"cell": {"a": 11.486, "c": 6.068}, "sites": [["Hg", "8h", 0.1276, 0.4583, 0], ["Pa", "2a", 0, 0, 0], ["I", "2b", 0, 0, 0.5], ["I", "8h", 0.1393, 0.7905, 0]], "relaxed_in": "r²SCAN+rVV10", "before_relaxation": {"source": "a calculated one from the Alexandria database", "space_group": "I4/m", "cell": {"a": 12.664, "c": 6.1}, "sites": [["Hg", "8h", 0.1041, 0.4234, 0], ["Pa", "2a", 0, 0, 0], ["I", "2b", 0, 0, 0.5], ["I", "8h", 0.1232, 0.8067, 0]]}}, "notes_on_the_results": {"notes": ["DFT reaches this structure both by itself and after a learned potential has taken the relaxation's first steps. No distortion of lower symmetry was looked for, except any that an order of spins or orbitals brings, so the crystal may be unstable against one.", "With a gap as narrow as this crystal's, r²SCAN+rVV10 can put the wrong valley lowest, as it does in Ge.", "The crystal's relaxation moved far from the starting structure.", "Through its 6 I, Pa shares corners with 2 Pa (Pa–I–Pa 180°). That count leaves out Hg.", "The strongest bonds, judged by their lengths, form chains and separate Hg₂ groups, and the shortest contact between those is Hg–Hg at 3.74 Å. That joins two of one kind of part, and not parts of different kinds.", "The formation energy is relative to solid Hg, tetragonal Pa and solid I₂.", "No moments survive from a start with parallel spins.", "The band gap is indirect, from Γ to the zone-boundary point k = (0.5, 0, 0.5). The least direct gap lies at the zone-boundary point k = (0.5, 0.5, 0.5). Here k is in the reciprocal axes of the conventional cell.", "Spin–orbit coupling changes the gap by at most a third, and on average narrows the direct gaps by under a third of the least one, so the bands are taken not to be inverted by it."]}, "run_times": {"relaxation_and_ground_state": ["The learned potential PET-MAD, first guess at the structure, which DFT may not use (10 atoms): 18 s on 4 vCPUs (AMD EPYC).", "r²SCAN+rVV10 single point, 3 runs (10 atoms): from 18 s (32 k-points) to 41 s (24 k-points, spin-polarised) on 4 vCPUs (Intel Xeon), summing to 80 s.", "r²SCAN+rVV10 single point, 2 runs (10 atoms, 192 k-points): 11 s each on 16 vCPUs (Intel Xeon).", "r²SCAN+rVV10 relaxation, 2 runs (10 atoms): 9 s (96 k-points, 2 steps) and 12 s (45 k-points, 7 steps) on 16 vCPUs (Intel Xeon).", "r²SCAN+rVV10 relaxation, 2 runs (10 atoms, 24 k-points): 16 s (2 steps) and 46 s (7 steps) on 4 vCPUs (Intel Xeon).", "r²SCAN+rVV10 single point with band energies, 2 runs (10 atoms, 81 k-points): 15 s (bands at 50 k-points) and 19 s (bands at 61 k-points) on 16 vCPUs (Intel Xeon).", "r²SCAN+rVV10+SOC single point with band energies, 2 runs (10 atoms, 32 k-points): 15 s (bands at 8 k-points) and 17 s (with a search for the band edges over many further k-points) on 16 vCPUs (Intel Xeon).", "Together these used 40 vCPU-minutes."]}}